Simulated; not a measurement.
{"formula": "Ca2OsIO6", "space_group": "C2/m", "property": "relaxed structure and formation energy", "method": {"name": "r²SCAN", "program": "dft", "known_error": "On oxides and halides in our tests, it missed measured formation enthalpies by 0.07 eV per atom and volumes by 1% on average. Its competing phases and elements may have used any of our builds. Put on one zero, their energies agreed within 0.13 meV per atom in nine of ten, but about one magnetic run in fifty ended in another state."}, "notes": ["The values with spin–orbit coupling rest on a further run, with no atom moved and the spins started along c. All the others leave it out.", "The hull is built from a list of measured and predicted phases of these elements, in the same method. Most of those were relaxed by a learned potential and then loosely by DFT, which in a few left the potential's cell as it was.", "In our tests the cohesive energies of 22 transition metals missed by 0.4 eV per atom on average, and a compound carries its elements' errors in proportion.", "A label such as O1 counts that element's sites, in the structure's order.", "The formation energy is relative to fcc Ca, hcp Os, solid I₂ and O₂ molecules.", "Our list of phases has no other structure of this formula, so none was compared.", "Its gap is called direct or indirect in the zone of the magnetic cell, which is twice as large as the crystal's primitive cell and folds its bands.", "The magnetic orders were compared without spin–orbit coupling, which is strong on Os, and can change which is lowest.", "r²SCAN can choose the wrong magnetic order, or give one to a crystal that really has none."], "caution": "Some of these results are doubtful; see the notes after them.", "structure": {"cell": {"a": 7.173, "b": 8.837, "c": 5.359, "beta": 119.28}, "sites": [["Ca", "4g", 0, 0.2229, 0], ["Os", "2c", 0, 0, 0.5], ["I", "2d", 0, 0.5, 0.5], ["O", "4i", 0.1565, 0, 0.2896], ["O", "8j", 0.1778, 0.1493, 0.7437]], "relaxed_in": "r²SCAN", "before_relaxation": {"source": "a calculated one from the Open Quantum Materials Database", "space_group": "P-1", "cell": {"a": 5.298, "b": 5.611, "c": 5.706, "alpha": 101.57, "beta": 108.24, "gamma": 107.99}, "sites": [["Ca", "2i", 0.4983, 0.2227, 0.7744], ["Os", "1a", 0, 0, 0], ["I", "1g", 0, 0.5, 0.5], ["O", "2i", 0.2155, 0.8413, 0.8437], ["O", "2i", 0.2407, 0.3347, 0.0218], ["O", "2i", 0.2548, 0.0402, 0.3329]]}}, "values": {"formation_energy_eV_per_atom": -1.88, "energy_above_hull_meV_per_atom": 36, "cohesive_energy_eV_per_atom": 4.94, "band_gap_eV": 0.13, "gap_is_direct": false, "least_direct_gap_eV": 0.3, "density_g_per_cm3": 5.53, "volume_Å3_per_atom": 14.81, "magnetic_order": "antiferromagnetic", "kind_of_order_is_decided_in_this_method": true, "net_moment_μB_per_formula_unit": 0.0, "formation_energy_with_spin_orbit_eV_per_atom": -1.884, "band_gap_with_spin_orbit_eV": 0.13, "dimensions_of_bonding": 3, "is_polar": false, "nearest_neighbours_Å": {"Os–O": 1.86, "I–O": 2.15, "Ca–O": 2.32}, "neighbours": {"Ca": "6 O (2 at 2.32, 2 at 2.38 and 2 at 2.42 Å)", "Os": "6 O (4 at 1.86 and 2 at 1.94 Å) [OsO₆ octahedron]", "I": "2 O at 2.15 Å (180° apart)", "O1": "1 Os at 1.94 Å, 1 I at 2.15 Å (Os–O–I 122°) and 2 Ca at 2.42 Å", "O2": "1 Os at 1.86 Å and 2 Ca at 2.32 and 2.38 Å"}, "shortest_distances_of_other_pairs_Å": {"Ca–Os": 3.33, "Ca–Ca": 3.62}, "lowest_mixture_of_other_formulas": [{"formula": "Ca2Os2O7", "space_group": "Ima2", "share_of_atoms": 0.531, "formation_energy_eV_per_atom": -2.02, "structure_is_from": "the Materials Project"}, {"formula": "Ca5I2O12", "space_group": "P2_1/c", "share_of_atoms": 0.393, "formation_energy_eV_per_atom": -2.1, "structure_is_by_analogy": true}, {"formula": "I2", "share_of_atoms": 0.059}, {"formula": "OsO4", "space_group": "C2/c", "share_of_atoms": 0.017, "formation_energy_eV_per_atom": -1.023, "structure_is_from": "the Materials Project"}], "energy_above_that_mixture_meV_per_atom": 36}, "notes_on_the_results": {"notes": ["DFT reaches this structure both by itself and after a learned potential has taken the relaxation's first steps. No distortion of lower symmetry was looked for, except any that an order of spins or orbitals brings, so the crystal may be unstable against one.", "The crystal's relaxation began in space group P-1 with 10 atoms in the primitive cell, and ended within 0.03 Å of the higher symmetry of space group C2/m.", "Through its 6 O, Ca shares edges with 3 Ca and 2 Os, and corners with 2 Os. Through its 6 O, Os shares edges with 4 Ca, and corners with 4 Ca. That count leaves out I.", "Spin–orbit coupling changes the gap by at most a third, and on average narrows the direct gaps by under a third of the least one, so the bands are taken not to be inverted by it.", "Without a U, the gap in r²SCAN of a compound with moments on an open d shell can be several times too narrow."]}, "run_times": {"relaxation_and_ground_state": ["The learned potential PET-MAD, first guess at the structure, which DFT may not use (10 atoms): 10 s on 4 vCPUs (Intel Xeon).", "r²SCAN single point, 3 runs (10 atoms): from 9 s (80 k-points, spin-polarised) to 31 s (210 k-points, light settings) on 4 vCPUs, summing to 67 s.", "r²SCAN single point, 17 runs (spin-polarised): from 8 s (20 atoms, 105 k-points, light settings) to 65 s (20 atoms, 384 k-points) on 16 vCPUs, summing to 5.0 min.", "r²SCAN relaxation, 8 runs: from 26 s (10 atoms, 5×5×5 k-mesh, spin-polarised, 5 steps) to 5.1 min (40 atoms, 192 k-points, spin-polarised, 2 steps) on 16 vCPUs (Intel Xeon), summing to 11 min.", "r²SCAN single point with band energies, 4 runs (20 atoms, spin-polarised): from 13 s (48 k-points, bands at 15 k-points) to 1.9 min (384 k-points, bands at 227 k-points) on 16 vCPUs (Intel Xeon), summing to 3.7 min.", "r²SCAN+SOC single point with band energies, 2 runs (20 atoms, 48 k-points): 25 s (with a search for the band edges over many further k-points) and 66 s (bands at 15 k-points) on 16 vCPUs.", "Together these used 5.7 vCPU-hours."]}}